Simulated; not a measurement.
{"formula": "Mn2Pd9Te", "space_group": "P4/mmm", "property": "Bader charges", "method": {"name": "r²SCAN, with Bader's analysis of the density", "program": "our DFT code", "known_error": "In our tests on over 100 crystals, our DFT code's and VASP's mean charges of an element differed by 0.01 e in the median, and by about 0.3 e at most, in perchlorates, where our DFT code's match a calculation with all the electrons."}, "notes": ["Sites are numbered by element in the order of the structure's list, and are given only where an element's atoms differ by 0.05 e or more.", "A Bader charge is not an oxidation state: in a salt it's usually smaller, and in an alloy it also counts how the atoms share the space.", "Our own script averages the atoms' charges, and gives any maximum of the density on a bond between two like atoms of a non-metal or metalloid to those atoms.", "Electrons between the atoms, as in an electride, count as an atom's unless the density has a maximum there.", "The values leave out spin–orbit coupling.", "The remaining notes are on the crystal's structure and ground state.", "r²SCAN can give a metal moments that are too large, or that the real one lacks, and can choose the wrong order."], "caution": "The crystal's structure or ground state is in some doubt; see the notes after the results.", "values": {"mean_charges_e": {"Mn": 0.97, "Pd": -0.25, "Te": 0.35}, "charges_of_unlike_sites_e": {"Pd1": -0.14, "Pd2": -0.34, "Pd3": -0.3, "Pd4": -0.22}, "mean_basin_volumes_Å3": {"Mn": 11.0, "Pd": 16.1, "Te": 18.7}}, "structure": {"cell": {"a": 3.947, "c": 11.911}, "sites": [["Mn", "2g", 0, 0, 0.3405], ["Pd", "1c", 0.5, 0.5, 0], ["Pd", "2e", 0, 0.5, 0.5], ["Pd", "2h", 0.5, 0.5, 0.3377], ["Pd", "4i", 0, 0.5, 0.1757], ["Te", "1a", 0, 0, 0]], "relaxed_in": "r²SCAN", "starting_structure": "a calculated one from the Alexandria database"}, "ground_state": {"method": "r²SCAN", "program": "our DFT code", "energy_above_hull_meV_per_atom": 41, "magnetic_order": "ferromagnetic", "kind_of_order_is_decided_in_this_method": false}, "notes_on_the_results": {"notes": ["The remaining notes are on the crystal's structure and ground state.", "The magnetic order is undecided, since the lowest states are too close to rank with confidence."]}, "run_times": {"this_property": ["Our DFT code, r²SCAN single point with Bader charges (12 atoms, 648 k-points, spin-polarised): 35 s on 16 vCPUs (AMD EPYC)."]}}